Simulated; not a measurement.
{"formula": "CaPbCdBr6", "space_group": "P-31c", "property": "electric field gradients and quadrupole couplings", "method": {"name": "r²SCAN+rVV10", "program": "dft", "known_error": "In our tests on 74 crystals, 83 quadrupole couplings of various elements lay typically 10% from the measured ones, and within 25% four times in five, though small ones can be far off."}, "notes": ["The gradients are for atoms at rest. Vzz is the tensor's principal value of largest size. A coupling is the size of eQVzz/h, for the isotope's tabulated quadrupole moment Q (Stone, IAEA, INDC(NDS)-0833, 2021).", "Spin–orbit coupling is left out, which can move the gradients at and beside Pb. In our tests it moved some heavy elements' by next to nothing, and Bi's in Bi₂Se₃ by over half.", "We haven't compared a gradient at Pb with measurement, so the known error doesn't cover it.", "The remaining notes are on the crystal's structure and ground state.", "Without spin–orbit coupling, the gap in r²SCAN+rVV10 of a halide of Tl or Pb is typically about 10% too narrow.", "With spin–orbit coupling a gap in r²SCAN+rVV10 is usually too narrow, so it needn't be nearer the real one than the gap without."], "caution": "Some of these results are doubtful; see the notes after them.", "structure": {"cell": {"a": 7.179, "c": 13.01}, "sites": [["Ca", "2c", "1/3", "2/3", 0.25], ["Pb", "2b", 0, 0, 0], ["Cd", "2d", "2/3", "1/3", 0.25], ["Br", "12i", 0.0113, 0.3589, 0.6267]], "relaxed_in": "r²SCAN+rVV10", "starting_structure": "a calculated one from the Alexandria database"}, "values": {"sites": {"Ca": {"Vzz_1e21_V_per_m2": 0.3, "asymmetry": 0.0, "isotope": "43Ca", "quadrupole_coupling_size_MHz": 0.294, "highest_NQR_line_MHz": 0.063}, "Pb": {"Vzz_1e21_V_per_m2": 0.92, "asymmetry": 0.0}, "Cd": {"Vzz_1e21_V_per_m2": -0.148, "asymmetry": 0.0}, "Br": {"Vzz_1e21_V_per_m2": 17.4, "asymmetry": 0.92, "Vzz_axis": "at 25° to its shortest bond (to Cd)", "isotope": "79Br", "quadrupole_coupling_size_MHz": 130, "highest_NQR_line_MHz": 73.4}}}, "ground_state": {"method": "r²SCAN+rVV10", "program": "dft", "energy_above_hull_meV_per_atom": 33, "magnetic_order": "none"}, "notes_on_the_results": {"notes": ["By Löwdin's projections, Br's p orbital along the axis of Vzz holds 1.75 electrons, and the two across it 1.88 each on average. These counts move charge from anions to cations, so they compare only between sites with like neighbours, and to about 0.03 electron. In our tests an imbalance of under 0.2 electron followed the gradient poorly.", "Where the asymmetry is near 1, Vzz's sign and axis say little."]}, "run_times": {"this_property": ["r²SCAN+rVV10 single point with electric field gradients (18 atoms, 75 k-points): 13 s on 16 vCPUs (Intel Xeon).", "r²SCAN+rVV10 single point (18 atoms, 75 k-points): 7 s on 16 vCPUs (AMD EPYC).", "Together these used 5.3 vCPU-minutes."]}}